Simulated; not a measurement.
{"material": "amorphous Ta₉₀Nb₁₀ oxide", "family": "optical oxide films and glasses", "design": {"base": "Ta", "second": "Nb", "second_percent": 10, "third": null, "third_percent": 0, "fourth": null, "fourth_percent": 0}, "nominal_atomic_percent": {"Nb": 2.86, "O": 71.43, "Ta": 25.71}, "method": "One cell of this glass, which learned potentials quenched from the melt and DFT then relaxed. One cell's values scatter about the glass's. Springs kept the hot anions from pairing. So fast a quench leaves more disorder than a real glass has, and the composition may really crystallise or unmix. VASP then calculated the cells in r²SCAN+rVV10 at one k-point, without spin. A cell counts as relaxed if no force is over 0.15 eV/Å. A learned potential proposes how the ions follow a strain or a field, and directions in which it slides are pinned. That can leave one cell's modulus a fifth too high. The moduli are Voigt's averages, an upper bound. Neighbours are counted within 1.32 times the cation's usual distance to its three nearest anions, and their means are over the cations. The mean bond length averages each kind of bond's median. The formation energy is from the elements' crystals and molecules, whose runs had their own cutoff and k-meshes, with no correction. The electrons' responses are plain r²SCAN's. The spectrum is of independent electrons on a finer mesh, with the empty bands raised by HSE06's shift. Tauc's line is fitted where α is 30,000 to 200,000 per cm, and no gap is given where it ends well below the cells' lowest transitions. The index is at 633 nm, from ε∞ in a finite field, with that spectrum's dispersion.", "check_against_measurements": {"summary": "Against measurements on dense films and bulk glasses of oxides and oxynitrides, this method's mean error, and its root-mean-square error in a change, were: density 1% low and 5% (45 cases); Young's modulus 18% low and 21% (29 cases); index 1% high and 3% (34 cases); dielectric constant κ 3% low and 37% (76 cases); Tauc gap 13% low and 23% (31 cases, and 1 with no value). Over amorphous materials of all sorts, they were 1% high and 2% for 50 bond lengths, and 1% high and 13% for 53 coordination numbers. No formation energy or thermal conductivity was compared.", "properties": {"density": {"bar": "met", "least_change_taken_as_resolved": "12%"}, "Young's modulus": {"bar": "missed, with an error in a change of 21% (23% among films), against a bar of 11% and 64% for predicting no change", "least_change_taken_as_resolved": "26%"}, "refractive index": {"bar": "missed, with an error in a change of 4.1% among films, against a bar of 3.5% and 19% for predicting no change", "least_change_taken_as_resolved": "7%"}, "dielectric constant κ": {"bar": "missed, with an error in a change of 37% (45% among films), against a bar of 15% and 90% for predicting no change", "least_change_taken_as_resolved": "57%"}, "Tauc gap": {"bar": "missed, with an error in a change of 23%, against a bar of 9% and 39% for predicting no change", "least_change_taken_as_resolved": "26%"}, "mean bond length": {"bar": "missed, with an error in a change of 2.7% among films, against a bar of 2% and 22% for predicting no change", "least_change_taken_as_resolved": "4%"}, "mean coordination number": {"bar": "missed, with an error in a change of 13% (15% among films), against a bar of 10% and 69% for predicting no change", "least_change_taken_as_resolved": "17%"}}}, "atoms_in_the_cell": {"Nb": 3, "O": 70, "Ta": 25}, "density_g_per_cm3": 7.213, "youngs_modulus_gpa": 94.492, "mean_coordination": 5.607, "mean_bond_length_angstrom": 1.962, "formation_energy_ev_per_atom": -3.017, "static_dielectric_constant": 19.372, "refractive_index": 2.128, "tauc_gap_ev": 4.525, "bulk_modulus_gpa": 60.945, "shear_modulus_gpa": 38.053, "electronic_dielectric_constant": 4.331, "hse06_gap_between_levels_at_gamma_ev": 4.591, "failures": [], "structure_from_the_learned_potential": {"cubic_cell_side_angstrom": 11.172, "positions_angstrom": {"Nb": [[9.013, 2.824, 10.315], [2.488, 7.016, 0.817], [7.002, 4.871, 1.365]], "O": [[3.178, 8.642, 5.155], [9.082, 2.011, 5.153], [7.4, 8.848, 2.803], [10.659, 4.098, 3.162], [0.527, 8.035, 6.361], [6.843, 1.242, 5.901], [0.319, 0.995, 6.975], [4.445, 2.749, 10.278], [9.219, 11.017, 6.916], [9.494, 4.012, 9.05], [7.625, 6.046, 8.192], [0.438, 0.382, 1.736], [3.702, 7.692, 1.954], [1.451, 3.117, 2.113], [7.906, 10.653, 4.516], [0.977, 8.656, 3.448], [10.615, 9.331, 8.803], [8.437, 4.042, 0.502], [6.244, 5.116, 10.653], [1.124, 0.257, 9.147], [1.768, 4.039, 5.289], [10.467, 2.505, 0.389], [2.386, 10.752, 3.641], [6.476, 2.915, 4.174], [2.785, 6.171, 6.591], [3.939, 5.214, 8.705], [9.83, 9.376, 1.69], [7.577, 8.911, 7.653], [6.277, 0.866, 2.56], [4.855, 9.922, 3.22], [9.046, 1.6, 2.655], [2.786, 11.166, 6.405], [10.413, 10.419, 4.386], [9.874, 6.554, 1.682], [8.005, 5.122, 2.986], [0.386, 1.707, 4.087], [1.435, 5.85, 1.924], [7.746, 3.754, 6.99], [5.737, 3.631, 1.761], [5.513, 7.205, 4.108], [1.343, 5.92, 8.444], [5.185, 4.669, 5.717], [2.872, 6.235, 4.133], [3.387, 5.186, 0.507], [9.45, 7.659, 4.118], [0.418, 6.058, 4.32], [3.884, 0.562, 8.872], [9.113, 5.369, 5.441], [2.271, 8.402, 8.193], [9.527, 0.984, 9.582], [10.005, 6.721, 7.791], [3.892, 1.494, 1.799], [8.51, 7.887, 10.523], [6.349, 6.658, 1.49], [3.051, 10.333, 1.092], [10.978, 4.277, 7.035], [7.231, 2.368, 9.866], [4.353, 1.246, 4.548], [1.029, 8.478, 0.925], [4.917, 7.346, 6.876], [3.499, 3.871, 3.384], [6.611, 0.162, 8.281], [0.034, 7.188, 10.241], [5.506, 10.084, 5.933], [2.275, 2.877, 7.863], [3.167, 7.322, 10.285], [5.464, 7.686, 9.254], [5.296, 2.543, 7.705], [5.641, 0.44, 11.005], [5.587, 9.292, 0.858]], "Ta": [[2.37, 0.964, 7.942], [1.631, 4.61, 3.359], [7.289, 7.643, 8.996], [3.659, 7.131, 8.371], [4.868, 10.968, 1.435], [7.63, 1.319, 3.864], [4.428, 6.348, 5.351], [10.133, 7.853, 0.461], [1.507, 10.084, 2.127], [9.106, 9.312, 3.444], [4.687, 2.504, 3.114], [3.864, 10.509, 4.904], [5.687, 8.156, 2.395], [5.611, 1.414, 9.409], [9.681, 5.696, 3.672], [9.225, 5.077, 7.327], [10.506, 0.883, 5.32], [6.248, 3.097, 6.241], [7.156, 10.602, 6.676], [0.443, 7.635, 8.342], [11.003, 2.181, 2.176], [1.654, 4.502, 7.084], [10.486, 11.139, 8.411], [4.506, 4.575, 10.374], [1.54, 7.633, 4.852]]}}, "structure_relaxed_by_dft": {"cubic_cell_side_angstrom": 11.089, "positions_angstrom": {"Nb": [[8.935, 2.861, 10.223], [2.458, 6.821, 0.872], [6.924, 4.858, 1.255]], "O": [[3.212, 8.536, 5.073], [9.028, 1.999, 5.137], [7.434, 8.849, 2.612], [10.609, 4.044, 3.201], [0.568, 8.135, 6.383], [6.806, 1.232, 5.838], [0.299, 0.981, 7.012], [4.325, 2.857, 10.104], [9.15, 10.912, 6.9], [9.563, 3.886, 8.884], [7.612, 5.959, 8.179], [0.456, 0.421, 1.684], [3.706, 7.583, 1.908], [1.489, 3.112, 2.108], [7.864, 10.523, 4.502], [0.977, 8.53, 3.407], [10.46, 9.242, 8.939], [8.401, 4.323, 0.268], [5.983, 5.138, 10.51], [1.08, 0.21, 9.176], [1.904, 3.992, 5.31], [10.312, 2.589, 0.457], [2.356, 10.63, 3.57], [6.45, 2.897, 4.128], [2.692, 6.293, 6.439], [3.742, 5.041, 8.358], [9.968, 9.33, 1.701], [7.5, 8.822, 7.63], [6.218, 0.833, 2.528], [4.822, 9.842, 3.153], [9.009, 1.537, 2.656], [2.726, 11.056, 6.355], [10.395, 10.337, 4.366], [9.803, 6.526, 1.709], [7.951, 5.027, 2.893], [0.439, 1.702, 4.102], [1.33, 5.829, 1.979], [7.698, 3.696, 6.976], [5.792, 3.499, 1.691], [5.577, 7.228, 4.055], [1.396, 5.973, 8.391], [5.174, 4.693, 5.631], [2.87, 6.186, 4.035], [3.313, 4.962, 0.753], [9.352, 7.59, 4.141], [0.412, 5.987, 4.391], [3.848, 0.507, 8.853], [8.992, 5.28, 5.386], [2.261, 8.416, 8.339], [9.397, 0.972, 9.61], [9.933, 6.712, 7.683], [3.81, 1.502, 1.743], [8.384, 7.83, 10.497], [6.31, 6.619, 1.453], [2.987, 10.22, 1.037], [11.019, 4.366, 6.956], [7.142, 2.454, 9.798], [4.327, 1.234, 4.5], [1.083, 8.34, 0.827], [4.893, 7.291, 6.821], [3.532, 3.86, 3.37], [6.547, 0.212, 8.232], [11.081, 7.001, 10.174], [5.454, 10.019, 5.88], [2.208, 2.8, 7.894], [3.275, 6.722, 10.195], [5.345, 7.621, 9.172], [5.179, 2.504, 7.569], [5.597, 0.533, 10.924], [5.52, 9.238, 0.754]], "Ta": [[2.315, 0.908, 7.938], [1.661, 4.559, 3.418], [7.184, 7.554, 8.963], [3.568, 7.059, 8.254], [4.782, 10.907, 1.381], [7.575, 1.274, 3.842], [4.432, 6.381, 5.239], [10.053, 7.787, 0.434], [1.434, 9.959, 2.069], [9.098, 9.241, 3.416], [4.692, 2.484, 3.04], [3.815, 10.448, 4.864], [5.682, 8.167, 2.321], [5.505, 1.512, 9.324], [9.588, 5.634, 3.63], [9.195, 5.017, 7.262], [10.453, 0.876, 5.327], [6.197, 3.101, 6.165], [7.102, 10.518, 6.661], [0.396, 7.632, 8.311], [10.957, 2.178, 2.19], [1.797, 4.504, 7.107], [10.364, 11.048, 8.449], [4.226, 4.706, 10.246], [1.53, 7.557, 4.872]]}}, "run_times": ["melt and quench on the learned potential PET-MAD-S 1.6 (with VASP's single points, to correct its pressure), 6 runs (98 atoms): 4,353 to 10,570 s each on 4 vCPUs (AMD EPYC, Intel Xeon).", "r²SCAN+rVV10 relaxation in VASP, 6 runs (98 atoms): 650 to 1,570 s each on 16 vCPUs (AMD EPYC, Intel Xeon).", "r²SCAN response to a field in VASP, 4 runs (98 atoms): 1,392 to 4,024 s each on 16 vCPUs (AMD EPYC, Intel Xeon).", "r²SCAN+rVV10 force constants in VASP, 4 runs (98 atoms): 490 to 1,054 s each on 16 vCPUs (AMD EPYC, Intel Xeon).", "r²SCAN+rVV10 elastic constants in VASP, 6 runs (98 atoms): 832 to 1,708 s each on 16 vCPUs (AMD EPYC, Intel Xeon).", "HSE06 levels in VASP, 4 runs (98 atoms): 247 to 406 s each on 16 vCPUs (AMD EPYC, Intel Xeon).", "r²SCAN optical spectrum in VASP, 4 runs (98 atoms): 523 to 1,354 s each on 16 vCPUs (AMD EPYC, Intel Xeon)."]}